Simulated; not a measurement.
{"formula": "Pd3CrO6", "space_group": "Cmmm", "property": "band gap", "method": {"name": "HSE06, without phonons or spin–orbit coupling", "program": "dft", "known_error": "In our tests on 44 magnetic insulators of 3d metals, HSE06 missed the measured gap, mostly an edge of absorption, by 0.7 eV on average, and was usually too wide."}, "notes": ["Whether the gap is direct is judged in the zone of the magnetic cell, which is twice as large as the crystal's primitive cell and folds its bands.", "The remaining notes are on the crystal's structure and ground state.", "Without a U, r²SCAN can turn an insulating oxide or halide with moments into a metal.", "r²SCAN can give a metal moments that are too large, or that the real one lacks, and can choose the wrong order."], "caution": "Some of these results are doubtful; see the notes after them.", "structure": {"cell": {"a": 7.207, "b": 9.905, "c": 3.09}, "sites": [["Pd", "2a", 0, 0, 0], ["Pd", "4f", 0.25, 0.25, 0.5], ["Cr", "2b", 0.5, 0, 0], ["O", "4j", 0, 0.3689, 0.5], ["O", "8p", 0.212, 0.1236, 0]], "relaxed_in": "r²SCAN", "starting_structure": "a calculated one from the Alexandria database"}, "values": {"band_gap_eV": 0.49, "gap_type": "indirect", "least_direct_gap_eV": 0.71}, "ground_state": {"method": "r²SCAN", "program": "dft", "energy_above_hull_meV_per_atom": 132, "band_gap_eV": 0.0, "magnetic_order": "antiferromagnetic"}, "notes_on_the_results": {"notes": ["HSE06 can hold up moments and open a false gap in a compound of a 4d or 5d metal that is really a metal, as many ruthenates and molybdates are.", "The remaining notes are on the crystal's structure and ground state.", "In its magnetic order, a distortion shifts atoms by up to 0.04 Å, which is averaged out in the structure that is given."]}, "run_times": {"this_property": ["HSE06 single point with band energies, 2 runs (20 atoms, 72 k-points, spin-polarised): 1.9 min (bands at 9 k-points) and 3.2 min (bands at 4 k-points) on 16 vCPUs (AMD EPYC).", "PBEsol+U single point, 8 runs (20 atoms, 12 k-points, spin-polarised): 9 to 17 s each on 4 vCPUs (AMD EPYC), summing to 95 s.", "PBEsol+U search for the lowest filling of the orbitals (20 atoms, 12 k-points, spin-polarised, light settings): 71 s on 4 vCPUs (AMD EPYC).", "HSE06 single point with band energies (20 atoms, 72 k-points, bands at 9 k-points, spin-polarised): 9.6 min on 16 vCPUs (AMD EPYC).", "Together these used 4.1 vCPU-hours."]}}